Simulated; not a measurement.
{"formula": "Sc3Rh2Ga9", "space_group": "Immm", "property": "electric field gradients and quadrupole couplings", "method": {"name": "r²SCAN", "program": "dft", "known_error": "In our tests on 74 crystals, 83 quadrupole couplings of various elements lay typically 10% from the measured ones, and within 25% four times in five, though small ones can be far off."}, "notes": ["The gradients are for atoms at rest. Vzz is the tensor's principal value of largest size. A coupling is the size of eQVzz/h, for the isotope's tabulated quadrupole moment Q (Stone, IAEA, INDC(NDS)-0833, 2021). A site's number counts its element's sites in the structure's order."], "caution": "Some of these results are doubtful; see the notes after them.", "values": {"sites": {"Sc1": {"Vzz_1e21_V_per_m2": -2.28, "asymmetry": 0.61, "isotope": "45Sc", "quadrupole_coupling_size_MHz": 12.1, "highest_NQR_line_MHz": 2.5}, "Sc2": {"Vzz_1e21_V_per_m2": -2.34, "asymmetry": 0.05, "isotope": "45Sc", "quadrupole_coupling_size_MHz": 12.5, "highest_NQR_line_MHz": 2.67}, "Rh": {"Vzz_1e21_V_per_m2": -2.32, "asymmetry": 0.77}, "Ga1": {"Vzz_1e21_V_per_m2": -7.88, "asymmetry": 0.79, "Vzz_axis": "along a", "isotope": "69Ga", "quadrupole_coupling_size_MHz": 32.6, "highest_NQR_line_MHz": 17.9}, "Ga2": {"Vzz_1e21_V_per_m2": 3.62, "asymmetry": 0.57, "Vzz_axis": "at 77° to its shortest bond (to Ga)", "isotope": "69Ga", "quadrupole_coupling_size_MHz": 15.0, "highest_NQR_line_MHz": 7.88}, "Ga3": {"Vzz_1e21_V_per_m2": 3.61, "asymmetry": 0.34, "Vzz_axis": "at 44° to its shortest bond (to Ga)", "isotope": "69Ga", "quadrupole_coupling_size_MHz": 14.9, "highest_NQR_line_MHz": 7.61}}}, "structure": {"cell": {"a": 4.115, "b": 9.325, "c": 11.938}, "sites": [["Sc", "2a", 0, 0, 0], ["Sc", "4i", 0, 0, 0.2962], ["Rh", "4h", 0, 0.1705, 0.5], ["Ga", "2d", 0.5, 0, 0.5], ["Ga", "8l", 0, 0.2849, 0.1374], ["Ga", "8l", 0, 0.3675, 0.3493]], "relaxed_in": "r²SCAN", "starting_structure": "a calculated one from the Alexandria database"}, "ground_state": {"method": "r²SCAN", "program": "dft", "energy_above_hull_meV_per_atom": 20, "magnetic_order": "none"}, "notes_on_the_results": {"notes": ["By Löwdin's projections, Ga1's p orbital along the axis of Vzz holds 0.91 electrons, and the two across it 0.71 each on average; Ga2's p orbital along the axis of Vzz holds 0.70 electrons, and the two across it 0.80 each on average; Ga3's p orbital along the axis of Vzz holds 0.76 electrons, and the two across it 0.83 each on average. These counts move charge from anions to cations, so they compare only between sites with like neighbours, and to about 0.03 electron. In our tests an imbalance of under 0.2 electron followed the gradient poorly.", "At Sc1, Sc2 and Rh, a coarser mesh of k-points may change the gradient by up to a quarter, or by 0.04 × 10²¹ V/m² where it is small."]}, "run_times": {"this_property": ["r²SCAN single point with electric field gradients, 2 runs (14 atoms): 13 s (432 k-points) and 21 s (864 k-points) on 16 vCPUs (AMD EPYC).", "r²SCAN single point (14 atoms, 432 k-points): 18 s on 16 vCPUs (AMD EPYC).", "Together these used 14 vCPU-minutes."]}}